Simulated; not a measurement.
{"material": "amorphous SrO on GaP", "family": "amorphous insulators on silicon, germanium and other cubic channels", "design": {"channel": "GaP", "host": "Sr", "guest": null, "share": 0.1, "nitrogen": 0}, "what": "one periodic stack of amorphous SrO and GaP(001), with two interfaces", "formula": "Ga48Sr58O70P40", "method": "A stack is periodic, with two abrupt interfaces on GaP(001), and has no native oxide, interlayer, hydrogen or fixed charge. Both of the channel's faces end in Ga. The insulator has just enough extra anions to take the electrons of the faces' cut bonds. The insulator was melted and quenched between the faces by the learned potential PET-MAD, with every mass set to 25 u, under restraints that keep the channel whole, its back bonds free of anions, the anions apart and the film unpolarised. Then r²SCAN relaxed it for up to about eight steps at one k-point, with the channel's inner planes held, and lined up the two sides by the potentials at their atoms. The insulator's edges are medians over 6 cells of the glass alone, which PET-MAD quenched and r²SCAN relaxed. They are from PBE0 with 1/ε∞ of exact exchange, in one snapshot of PET-MAD's zero-point and 300 K vibrations. The channel's edges are HSE06's at r²SCAN's lattice, with the valence edge raised as spin–orbit coupling raises r²SCAN's. The code is our DFT code, but for the channel's lattice and spin–orbit shift and the glass's ε∞, which are VASP's.", "check_against_measurements": {"summary": "This method failed its check, against internal photoemission from one group on 12 channels and photoemission from seven groups on silicon. Between channels, a change in the insulator's conduction edge over the channel's valence edge was 0.68 eV off (root mean square), where 0.5 was allowed and predicting no change gives 0.70. A change of insulator was 0.69 eV off for electrons, against 0.64, and 0.87 for holes, against 0.92. Without silica, both were about twice as far off as predicting no change. Against internal photoemission, the conduction edges of insulators other than silica lay 0.5 eV too low on silicon, on average, and 0.5 eV too high on germanium. Barriers for holes were 0.7 eV too high on average, and Al₂O₃'s and HfO₂'s on silicon 0.9 to 2.3 eV too high. Nine of the alloy channels weren't compared, SiGe among them. The channel's gap, which the barrier for electrons subtracts, is unchecked, as are the density, the permittivity and the bonds.", "properties": {}}, "caveats": ["The potential feels no long-range field, and it sets where the ions near the interface end up, and so the interface's dipole. Melting eight pairs again in r²SCAN moved their mean barriers by up to 0.7 eV, and the standard errors leave that out.", "A stack has a gap if r²SCAN gives it over 0.3 eV at its one k-point. The others are averaged in, and the mean is unsound if they are the majority.", "By our own rule, a cell is partly crystallised if its cations' strongest Bragg peak is over half a perfect crystal's. Glassy ones have 0.15 to 0.4 of it, and some lie between.", "The hybrid's gaps of these glasses can miss those of real films by about 2 eV either way. Silica's is 9.9 eV against a measured 8.9 (Afanas'ev and Stesmans, 2000)."], "this_stack": {"electron_barrier_ev": 0.665, "hole_barrier_ev": 1.223, "r2scan_gap_at_one_k_point_ev": 1.744}, "mean_of_all_stacks": {"electron_barrier_ev": 0.47, "hole_barrier_ev": 1.418, "percent_with_a_gap": 100.0}, "partly_crystallised": false, "strongest_bragg_peak_of_the_cations": 0.421, "mean_atom_of_the_channel_faces": {"bonds_to_insulator_anions": 1.938, "bonds_to_insulator_cations": 0.0, "bonds_along_the_face": 0.0, "share_with_under_four_bonds": 0.062}, "largest_force_left_ev_angstrom": 0.215, "quench_ps": 13.8, "structure_from_learned_potential": {"lattice_angstrom": [[10.9, 0.0, 0.0], [0.0, 10.9, 0.0], [0.0, 0.0, 36.664]], "sites_fractional": [["Ga", 0.9843, 0.9911, 0.3673], ["Ga", 0.2036, 0.2213, 0.3747], ["Ga", 0.0303, 0.5303, 0.3744], ["Ga", 0.2485, 0.7508, 0.3644], ["Ga", 0.4617, 0.9744, 0.3746], ["Ga", 0.7571, 0.2499, 0.3705], ["Ga", 0.5368, 0.5461, 0.3781], ["Ga", 0.7614, 0.7695, 0.3689], ["P", 0.1238, 0.378, 0.3366], ["P", 0.3637, 0.1253, 0.3385], ["P", 0.1184, 0.8751, 0.3311], ["P", 0.3872, 0.6232, 0.3347], ["P", 0.6258, 0.3841, 0.3404], ["P", 0.8705, 0.1265, 0.3318], ["P", 0.6179, 0.8837, 0.3359], ["P", 0.8816, 0.6281, 0.3362], ["Ga", 0.0021, 0.2548, 0.2969], ["Ga", 0.2498, 0.002, 0.2972], ["Ga", 0.9984, 0.7477, 0.2959], ["Ga", 0.2544, 0.498, 0.2983], ["Ga", 0.4967, 0.2502, 0.3002], ["Ga", 0.7443, 0.9995, 0.2964], ["Ga", 0.5024, 0.7524, 0.297], ["Ga", 0.7532, 0.5014, 0.2988], ["P", 0.125, 0.125, 0.2601], ["P", 0.375, 0.375, 0.2601], ["P", 0.125, 0.625, 0.2601], ["P", 0.375, 0.875, 0.2601], ["P", 0.625, 0.125, 0.2601], ["P", 0.875, 0.375, 0.2601], ["P", 0.625, 0.625, 0.2601], ["P", 0.875, 0.875, 0.2601], ["Ga", 0.0, 0.0, 0.223], ["Ga", 0.25, 0.25, 0.223], ["Ga", 0.0, 0.5, 0.223], ["Ga", 0.25, 0.75, 0.223], ["Ga", 0.5, 0.0, 0.223], ["Ga", 0.75, 0.25, 0.223], ["Ga", 0.5, 0.5, 0.223], ["Ga", 0.75, 0.75, 0.223], ["P", 0.125, 0.375, 0.1858], ["P", 0.375, 0.125, 0.1858], ["P", 0.125, 0.875, 0.1858], ["P", 0.375, 0.625, 0.1858], ["P", 0.625, 0.375, 0.1858], ["P", 0.875, 0.125, 0.1858], ["P", 0.625, 0.875, 0.1858], ["P", 0.875, 0.625, 0.1858], ["Ga", 0.0, 0.25, 0.1486], ["Ga", 0.25, 0.0, 0.1486], ["Ga", 0.0, 0.75, 0.1486], ["Ga", 0.25, 0.5, 0.1486], ["Ga", 0.5, 0.25, 0.1486], ["Ga", 0.75, 0.0, 0.1486], ["Ga", 0.5, 0.75, 0.1486], ["Ga", 0.75, 0.5, 0.1486], ["P", 0.125, 0.125, 0.1115], ["P", 0.375, 0.375, 0.1115], ["P", 0.125, 0.625, 0.1115], ["P", 0.375, 0.875, 0.1115], ["P", 0.625, 0.125, 0.1115], ["P", 0.875, 0.375, 0.1115], ["P", 0.625, 0.625, 0.1115], ["P", 0.875, 0.875, 0.1115], ["Ga", 0.0036, 0.9989, 0.074], ["Ga", 0.2503, 0.2494, 0.074], ["Ga", 0.0003, 0.495, 0.0752], ["Ga", 0.2513, 0.7518, 0.0751], ["Ga", 0.4994, 0.0053, 0.0725], ["Ga", 0.745, 0.2508, 0.0729], ["Ga", 0.5007, 0.5017, 0.0733], ["Ga", 0.7496, 0.7489, 0.0746], ["P", 0.121, 0.3715, 0.0373], ["P", 0.371, 0.1312, 0.0324], ["P", 0.1347, 0.8751, 0.0366], ["P", 0.3736, 0.6323, 0.0371], ["P", 0.6198, 0.3769, 0.0331], ["P", 0.8744, 0.1227, 0.0369], ["P", 0.6272, 0.876, 0.0363], ["P", 0.8758, 0.6179, 0.0388], ["Ga", 0.0138, 0.2297, 1.0], ["Ga", 0.235, 0.0104, 0.995], ["Ga", 0.0126, 0.736, 0.0054], ["Ga", 0.2343, 0.5155, 0.0037], ["Ga", 0.4529, 0.294, 0.9951], ["Ga", 0.7878, 0.9639, 0.0017], ["Ga", 0.5066, 0.746, 0.9992], ["Ga", 0.7405, 0.5213, 0.9986], ["Sr", 0.46, 0.751, 0.4404], ["Sr", 0.6443, 0.7673, 0.7618], ["Sr", 0.7115, 0.0155, 0.4406], ["O", 0.5285, 0.2625, 0.9513], ["O", 0.3449, 0.1758, 0.7208], ["O", 0.2559, 0.7605, 0.4764], ["O", 0.0169, 0.3561, 0.5018], ["O", 0.3363, 0.4497, 0.4954], ["O", 0.0242, 0.9051, 0.5641], ["Sr", 0.6848, 0.4442, 0.5998], ["O", 0.7433, 0.2949, 0.8784], ["Sr", 0.2182, 0.2918, 0.5233], ["O", 0.8611, 0.8279, 0.8877], ["Sr", 0.6845, 0.9382, 0.6818], ["O", 0.8371, 0.8777, 0.7268], ["O", 0.0476, 0.006, 0.4723], ["Sr", 0.1853, 0.1858, 0.9262], ["Sr", 0.8051, 0.5606, 0.4435], ["Sr", 0.1972, 0.9296, 0.5194], ["O", 0.0599, 0.0878, 0.8844], ["O", 0.0242, 0.7243, 0.6506], ["Sr", 0.5227, 0.7905, 0.6059], ["O", 0.2092, 0.5189, 0.7538], ["O", 0.9081, 0.5658, 0.7415], ["Sr", 0.686, 0.86, 0.8445], ["Sr", 0.5344, 0.098, 0.7551], ["Sr", 0.0133, 0.935, 0.6807], ["O", 0.6947, 0.4617, 0.4913], ["O", 0.3607, 0.8765, 0.5639], ["Sr", 0.78, 0.5199, 0.8734], ["O", 0.0114, 0.9853, 0.7918], ["O", 0.2379, 0.2692, 0.4219], ["O", 0.0917, 0.0972, 0.3918], ["Sr", 0.8484, 0.0869, 0.7612], ["Sr", 0.6913, 0.093, 0.5959], ["O", 0.9088, 0.7127, 0.4819], ["O", 0.7253, 0.0993, 0.5032], ["Sr", 0.7555, 0.2576, 0.9425], ["O", 0.5326, 0.576, 0.7474], ["O", 0.5321, 0.3213, 0.796], ["Sr", 0.1983, 0.241, 0.6697], ["O", 0.0953, 0.0956, 0.9808], ["Sr", 0.0227, 0.0982, 0.5975], ["O", 0.0288, 0.1589, 0.711], ["Sr", 0.851, 0.2439, 0.6705], ["Sr", 0.0556, 0.8063, 0.4414], ["O", 0.3648, 0.423, 0.6714], ["Sr", 0.3117, 0.7324, 0.7728], ["O", 0.6194, 0.6281, 0.9841], ["O", 0.3411, 0.8612, 0.392], ["Sr", 0.2343, 0.4883, 0.4376], ["Sr", 0.2854, 0.0594, 0.4423], ["Sr", 0.527, 0.5556, 0.8235], ["Sr", 0.4228, 0.8018, 0.8852], ["Sr", 0.5284, 0.5962, 0.6807], ["O", 0.1854, 0.5781, 0.571], ["Sr", 0.3626, 0.4437, 0.603], ["O", 0.1955, 0.2724, 0.5923], ["O", 0.7792, 0.2208, 0.4174], ["O", 0.9809, 0.2878, 0.9539], ["Sr", 0.7122, 0.7678, 0.9356], ["Sr", 0.3537, 0.9242, 0.683], ["O", 0.1343, 0.7291, 0.8142], ["Sr", 0.5152, 0.0277, 0.9467], ["O", 0.5051, 0.0212, 0.4206], ["O", 0.1461, 0.649, 0.3925], ["O", 0.7451, 0.0239, 0.9565], ["Sr", 0.187, 0.7848, 0.6056], ["O", 0.6949, 0.8811, 0.5645], ["O", 0.4749, 0.7653, 0.8188], ["O", 0.6807, 0.0316, 0.8031], ["O", 0.19, 0.0248, 0.6394], ["Sr", 0.3591, 0.0926, 0.5958], ["Sr", 0.737, 0.4413, 0.7683], ["Sr", 0.6866, 0.6572, 0.5276], ["O", 0.6581, 0.661, 0.3961], ["O", 0.736, 0.6042, 0.8143], ["Sr", 0.0473, 0.5326, 0.8123], ["O", 0.6957, 0.4248, 0.6653], ["Sr", 0.3497, 0.6401, 0.5298], ["O", 0.9976, 0.4551, 0.872], ["Sr", 0.0356, 0.3854, 0.7361], ["O", 0.9901, 0.462, 0.418], ["Sr", 0.3911, 0.3955, 0.7459], ["O", 0.8521, 0.2701, 0.5903], ["O", 0.1165, 0.6198, 0.9803], ["O", 0.6091, 0.815, 0.4819], ["O", 0.893, 0.8346, 0.9812], ["O", 0.1822, 0.8581, 0.7267], ["O", 0.3353, 0.1046, 0.5054], ["Sr", 0.8559, 0.5974, 0.6791], ["Sr", 0.191, 0.6021, 0.6843], ["Sr", 0.1703, 0.0635, 0.7539], ["O", 0.5734, 0.6249, 0.8889], ["Sr", 0.5187, 0.5006, 0.9391], ["O", 0.8717, 0.8838, 0.3939], ["Sr", 0.5357, 0.9712, 0.5199], ["O", 0.4593, 0.5172, 0.4212], ["O", 0.3364, 0.412, 0.9751], ["Sr", 0.5306, 0.2536, 0.6689], ["Sr", 0.0416, 0.8957, 0.8476], ["O", 0.9205, 0.3181, 0.7886], ["O", 0.4874, 0.8031, 0.9529], ["Sr", 0.5956, 0.1762, 0.8456], ["O", 0.8555, 0.0266, 0.6383], ["Sr", 0.515, 0.3673, 0.4687], ["Sr", 0.8692, 0.9216, 0.5151], ["Sr", 0.9508, 0.9764, 0.9312], ["Sr", 0.8566, 0.7866, 0.6046], ["O", 0.5231, 0.2724, 0.6011], ["Sr", 0.0167, 0.5798, 0.5234], ["O", 0.7804, 0.4905, 0.9494], ["O", 0.5221, 0.5875, 0.5723], ["Sr", 0.8146, 0.2991, 0.5223], ["O", 0.8582, 0.5767, 0.5702], ["O", 0.5522, 0.9727, 0.8847], ["O", 0.3513, 0.7198, 0.6516], ["O", 0.5131, 0.8931, 0.7272], ["O", 0.6885, 0.1599, 0.7107], ["O", 0.5183, 0.0168, 0.6373], ["Sr", 0.9997, 0.2335, 0.4429], ["Sr", 0.0033, 0.493, 0.9362], ["Sr", 0.9413, 0.2465, 0.8509], ["Sr", 0.9969, 0.777, 0.7594], ["Sr", 0.0238, 0.4373, 0.6016], ["O", 0.2953, 0.0083, 0.9486], ["O", 0.6902, 0.7275, 0.6506], ["O", 0.0316, 0.415, 0.6675]]}, "structure_after_r2scan": {"lattice_angstrom": [[10.9, 0.0, 0.0], [0.0, 10.9, 0.0], [0.0, 0.0, 36.664]], "sites_fractional": [["Ga", 0.986, 0.9893, 0.3683], ["Ga", 0.2065, 0.2189, 0.3749], ["Ga", 0.0352, 0.5301, 0.3744], ["Ga", 0.251, 0.7504, 0.3645], ["Ga", 0.4645, 0.9686, 0.3766], ["Ga", 0.7586, 0.2562, 0.3687], ["Ga", 0.541, 0.5427, 0.3777], ["Ga", 0.7625, 0.7681, 0.3689], ["P", 0.125, 0.3758, 0.3365], ["P", 0.3668, 0.122, 0.3395], ["P", 0.1195, 0.8748, 0.3313], ["P", 0.3895, 0.623, 0.3347], ["P", 0.6264, 0.3858, 0.3384], ["P", 0.8704, 0.1246, 0.332], ["P", 0.6182, 0.8819, 0.3357], ["P", 0.884, 0.6278, 0.3361], ["Ga", 0.0019, 0.2541, 0.2972], ["Ga", 0.251, 0.0024, 0.2976], ["Ga", 0.9988, 0.7482, 0.2958], ["Ga", 0.2548, 0.4982, 0.2986], ["Ga", 0.4962, 0.2489, 0.3003], ["Ga", 0.7437, 0.9989, 0.2965], ["Ga", 0.5027, 0.7519, 0.2969], ["Ga", 0.755, 0.5031, 0.2983], ["P", 0.125, 0.125, 0.2601], ["P", 0.375, 0.375, 0.2601], ["P", 0.125, 0.625, 0.2601], ["P", 0.375, 0.875, 0.2601], ["P", 0.625, 0.125, 0.2601], ["P", 0.875, 0.375, 0.2601], ["P", 0.625, 0.625, 0.2601], ["P", 0.875, 0.875, 0.2601], ["Ga", 0.0, 0.0, 0.223], ["Ga", 0.25, 0.25, 0.223], ["Ga", 0.0, 0.5, 0.223], ["Ga", 0.25, 0.75, 0.223], ["Ga", 0.5, 0.0, 0.223], ["Ga", 0.75, 0.25, 0.223], ["Ga", 0.5, 0.5, 0.223], ["Ga", 0.75, 0.75, 0.223], ["P", 0.125, 0.375, 0.1858], ["P", 0.375, 0.125, 0.1858], ["P", 0.125, 0.875, 0.1858], ["P", 0.375, 0.625, 0.1858], ["P", 0.625, 0.375, 0.1858], ["P", 0.875, 0.125, 0.1858], ["P", 0.625, 0.875, 0.1858], ["P", 0.875, 0.625, 0.1858], ["Ga", 0.0, 0.25, 0.1486], ["Ga", 0.25, 0.0, 0.1486], ["Ga", 0.0, 0.75, 0.1486], ["Ga", 0.25, 0.5, 0.1486], ["Ga", 0.5, 0.25, 0.1486], ["Ga", 0.75, 0.0, 0.1486], ["Ga", 0.5, 0.75, 0.1486], ["Ga", 0.75, 0.5, 0.1486], ["P", 0.125, 0.125, 0.1115], ["P", 0.375, 0.375, 0.1115], ["P", 0.125, 0.625, 0.1115], ["P", 0.375, 0.875, 0.1115], ["P", 0.625, 0.125, 0.1115], ["P", 0.875, 0.375, 0.1115], ["P", 0.625, 0.625, 0.1115], ["P", 0.875, 0.875, 0.1115], ["Ga", 0.0039, 0.9984, 0.0737], ["Ga", 0.2512, 0.2488, 0.0741], ["Ga", 0.0012, 0.4938, 0.0752], ["Ga", 0.2519, 0.7509, 0.075], ["Ga", 0.5007, 0.0041, 0.0722], ["Ga", 0.7452, 0.2494, 0.0728], ["Ga", 0.5014, 0.5009, 0.0731], ["Ga", 0.7493, 0.7487, 0.0743], ["P", 0.122, 0.3697, 0.0374], ["P", 0.3721, 0.1308, 0.0333], ["P", 0.1352, 0.8741, 0.0367], ["P", 0.3747, 0.6312, 0.0371], ["P", 0.6202, 0.3748, 0.0336], ["P", 0.8729, 0.12, 0.0368], ["P", 0.6266, 0.8735, 0.0357], ["P", 0.8757, 0.6162, 0.0393], ["Ga", 0.0144, 0.2261, 0.0001], ["Ga", 0.2364, 0.0117, 0.9954], ["Ga", 0.0141, 0.7324, 0.0056], ["Ga", 0.2378, 0.5122, 0.0033], ["Ga", 0.4558, 0.2898, 0.9948], ["Ga", 0.7889, 0.9593, 0.0006], ["Ga", 0.5069, 0.7415, 0.9976], ["Ga", 0.7406, 0.5184, 0.9988], ["Sr", 0.4601, 0.7349, 0.4393], ["Sr", 0.669, 0.7413, 0.7589], ["Sr", 0.7307, 0.0286, 0.4353], ["O", 0.5343, 0.2562, 0.9517], ["O", 0.3687, 0.1562, 0.7209], ["O", 0.242, 0.6978, 0.477], ["O", 0.0386, 0.3444, 0.5002], ["O", 0.3622, 0.4203, 0.496], ["O", 0.0489, 0.8827, 0.5638], ["Sr", 0.7087, 0.4158, 0.5989], ["O", 0.7513, 0.2941, 0.8782], ["Sr", 0.2379, 0.2666, 0.5229], ["O", 0.87, 0.8084, 0.8877], ["Sr", 0.7088, 0.9169, 0.6816], ["O", 0.8576, 0.8609, 0.7282], ["O", 0.0799, 0.9686, 0.4714], ["Sr", 0.182, 0.1845, 0.9264], ["Sr", 0.7989, 0.5545, 0.4445], ["Sr", 0.2193, 0.8918, 0.5191], ["O", 0.063, 0.0761, 0.8849], ["O", 0.0486, 0.7049, 0.6504], ["Sr", 0.5463, 0.7693, 0.6062], ["O", 0.2309, 0.5, 0.7548], ["O", 0.9291, 0.5469, 0.7402], ["Sr", 0.6982, 0.8498, 0.842], ["Sr", 0.5573, 0.076, 0.7543], ["Sr", 0.0378, 0.9132, 0.6802], ["O", 0.7128, 0.4377, 0.4925], ["O", 0.3835, 0.8577, 0.5649], ["Sr", 0.7959, 0.5191, 0.8719], ["O", 0.0349, 0.9669, 0.7916], ["O", 0.2363, 0.2671, 0.422], ["O", 0.0883, 0.1005, 0.3918], ["Sr", 0.8719, 0.0686, 0.7604], ["Sr", 0.7133, 0.0692, 0.5961], ["O", 0.9031, 0.7005, 0.4844], ["O", 0.7484, 0.0767, 0.4981], ["Sr", 0.7621, 0.2519, 0.9418], ["O", 0.5574, 0.5527, 0.7454], ["O", 0.5439, 0.3122, 0.7976], ["Sr", 0.2213, 0.2197, 0.6693], ["O", 0.0931, 0.0902, 0.9814], ["Sr", 0.0469, 0.0754, 0.5975], ["O", 0.0508, 0.1408, 0.7115], ["Sr", 0.8743, 0.2208, 0.6703], ["Sr", 0.0584, 0.7761, 0.4417], ["O", 0.386, 0.4001, 0.6707], ["Sr", 0.3301, 0.7146, 0.7716], ["O", 0.6193, 0.6231, 0.9835], ["O", 0.3381, 0.8609, 0.3934], ["Sr", 0.2498, 0.4861, 0.442], ["Sr", 0.2754, 0.0506, 0.4428], ["Sr", 0.5446, 0.5381, 0.8209], ["Sr", 0.4335, 0.7843, 0.8803], ["Sr", 0.5525, 0.5692, 0.6781], ["O", 0.21, 0.5557, 0.5707], ["Sr", 0.3851, 0.4184, 0.6017], ["O", 0.2169, 0.2475, 0.5916], ["O", 0.7783, 0.2391, 0.4162], ["O", 0.985, 0.2866, 0.9543], ["Sr", 0.7122, 0.7609, 0.934], ["Sr", 0.3773, 0.9017, 0.6827], ["O", 0.156, 0.7123, 0.8155], ["Sr", 0.5173, 0.021, 0.9434], ["O", 0.5179, 0.0036, 0.4224], ["O", 0.1543, 0.6425, 0.3913], ["O", 0.7485, 0.0179, 0.9552], ["Sr", 0.2128, 0.7586, 0.6051], ["O", 0.7199, 0.8634, 0.5629], ["O", 0.4951, 0.7507, 0.8166], ["O", 0.705, 0.0289, 0.8044], ["O", 0.2125, 0.0046, 0.6403], ["Sr", 0.3796, 0.0683, 0.5959], ["Sr", 0.7598, 0.425, 0.7672], ["Sr", 0.7075, 0.6332, 0.5301], ["O", 0.6585, 0.6617, 0.3961], ["O", 0.753, 0.5923, 0.8124], ["Sr", 0.0716, 0.5133, 0.8121], ["O", 0.7187, 0.3997, 0.6641], ["Sr", 0.3863, 0.6149, 0.5281], ["O", 0.0135, 0.4418, 0.8725], ["Sr", 0.0577, 0.3668, 0.7355], ["O", 0.9886, 0.4718, 0.4186], ["Sr", 0.4126, 0.3749, 0.745], ["O", 0.8749, 0.2433, 0.5879], ["O", 0.1183, 0.6171, 0.9807], ["O", 0.5601, 0.7496, 0.4933], ["O", 0.8933, 0.8291, 0.9816], ["O", 0.203, 0.8383, 0.7268], ["O", 0.3459, 0.0738, 0.5051], ["Sr", 0.8808, 0.5721, 0.6769], ["Sr", 0.2144, 0.579, 0.6831], ["Sr", 0.1933, 0.0442, 0.7532], ["O", 0.586, 0.6153, 0.8877], ["Sr", 0.5298, 0.4887, 0.9375], ["O", 0.8721, 0.8823, 0.3939], ["Sr", 0.5487, 0.9446, 0.5194], ["O", 0.4715, 0.5064, 0.4212], ["O", 0.3415, 0.4094, 0.9751], ["Sr", 0.5525, 0.2293, 0.6684], ["Sr", 0.0563, 0.8798, 0.8476], ["O", 0.9431, 0.3082, 0.7889], ["O", 0.4876, 0.7978, 0.9513], ["Sr", 0.6088, 0.1687, 0.8451], ["O", 0.8788, 0.0062, 0.6385], ["Sr", 0.5357, 0.3465, 0.4668], ["Sr", 0.8934, 0.9082, 0.515], ["Sr", 0.9545, 0.9629, 0.9304], ["Sr", 0.8817, 0.7647, 0.6039], ["O", 0.5457, 0.2466, 0.6008], ["Sr", 0.0424, 0.5677, 0.5221], ["O", 0.7828, 0.4837, 0.9503], ["O", 0.5472, 0.5618, 0.5759], ["Sr", 0.837, 0.278, 0.5214], ["O", 0.8851, 0.5541, 0.5711], ["O", 0.5608, 0.9585, 0.8824], ["O", 0.375, 0.6985, 0.6517], ["O", 0.5368, 0.8755, 0.7273], ["O", 0.7112, 0.14, 0.7106], ["O", 0.5414, 0.9927, 0.6375], ["Sr", 0.0061, 0.2588, 0.4394], ["Sr", 0.005, 0.4914, 0.9363], ["Sr", 0.9483, 0.2358, 0.8506], ["Sr", 0.0173, 0.7578, 0.7592], ["Sr", 0.0481, 0.414, 0.6], ["O", 0.299, 0.0142, 0.9497], ["O", 0.7156, 0.7079, 0.6508], ["O", 0.0544, 0.3941, 0.6668]]}, "definitions": "The barrier for holes is the channel's valence edge less the insulator's, and that for electrons is the insulator's conduction edge less the channel's. By our own rule, the glass's valence edge passes over one filled level for every 20 anions, which in oxides usually puts it 0.2 to 0.7 eV under the highest, and with nitrogen can put it further. Its conduction edge passes over up to as many empty levels that are spread over fewer than ten atoms.", "run_times": ["r²SCAN and HSE06 on the channel's crystal in our DFT code (8 atoms): 15 s on 16 vCPUs (AMD EPYC).", "melt, quench and vibrations of the glass with PET-MAD, 6 runs (100 atoms): 852 to 1,405 s each on 4 vCPUs (AMD EPYC, Intel Xeon).", "r²SCAN relaxation of the glass in our DFT code, 6 runs (100 atoms): 129 to 1,080 s each on 16 vCPUs (AMD EPYC, Intel Xeon).", "levels of the glass in our DFT code, once with HSE06 and twice with dielectric-dependent PBE0, 6 runs (100 atoms): 289 to 394 s each on 16 vCPUs (AMD EPYC, Intel Xeon).", "melt and quench of the insulator on the channel with PET-MAD, 10 runs (216 atoms): 408 to 1,104 s each on 16 vCPUs (AMD EPYC, Intel Xeon).", "r²SCAN relaxation of the stack in our DFT code, 10 runs (216 atoms): 193 to 566 s each on 16 vCPUs (AMD EPYC, Intel Xeon)."]}